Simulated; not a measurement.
{"formula": "CaRuB", "space_group": "P-6m2", "property": "plasma frequency and Fermi velocity", "method": {"name": "r²SCAN", "program": "The DFT code and BoltzTraP2 26.3.1", "known_error": "In our tests on 28 metals, its plasma frequencies missed the measured ones by 13% in the median and were mostly too high, most of all in the magnets Fe and FeSn, at 1.7 and 2.6 times the measured."}, "notes": ["BoltzTraP2 interpolated the bands from 296 irreducible k-points. The sums over the Fermi surface are at 300 K, without spin–orbit coupling. The plasma frequency is Drude's, unscreened. All electrons are taken to have one mean free path λ, which isn't calculated. Correlations that make electrons heavier are left out."], "caution": "The crystal's structure or ground state is in some doubt; see the notes after the results.", "values": {"plasma_frequency_eV": 5.74, "rms_fermi_velocity_1e5_m_per_s": 8.11, "resistivity_times_mean_free_path_1e-16_ohm_m2": 12.9, "lowest_plasma_frequency_eV": 2.76, "highest_plasma_frequency_eV": 6.75, "resistivity_times_mean_free_path_along_best_axis_1e-16_ohm_m2": 9.74, "resistivity_times_mean_free_path_along_worst_axis_1e-16_ohm_m2": 35.6}, "structure": {"cell": {"a": 3.576, "c": 4.448}, "sites": [["Ca", "1a", 0, 0, 0], ["Ru", "1d", "1/3", "2/3", 0.5], ["B", "1f", "2/3", "1/3", 0.5]], "relaxed_in": "r²SCAN", "starting_structure": "a calculated one from the Alexandria database"}, "ground_state": {"method": "r²SCAN", "program": "dft", "energy_above_hull_meV_per_atom": 82, "magnetic_order": "none"}, "notes_on_the_results": {"notes": ["The plasma frequency is 6.75 eV in the ab plane and 2.76 along c, with a root mean square of 5.74. On their own k-mesh, these sums have 0.31 states per eV and atom at the Fermi level.", "The resistivity times λ is 9.74 × 10⁻¹⁶ Ω m² in the ab plane and 35.6 along c, with a harmonic mean of 12.9.", "The remaining notes are on the crystal's structure and ground state.", "The crystal lies 82 meV per atom above another structure of this formula, one from Alexandria in space group P4/nmm."]}, "run_times": {"this_property": ["r²SCAN single point with band energies, 3 runs (3 atoms, 1,089 k-points): from 13 s (bands at 126 k-points) to 17 s (bands at 320 k-points) on 4 vCPUs (Intel Xeon), summing to 47 s.", "BoltzTraP2, band interpolation and Boltzmann transport, 2 runs (3 atoms, 1 band): 5 s (296 irreducible k-points) and 7 s (126 irreducible k-points) on 4 vCPUs (Intel Xeon).", "Together these used 3.9 vCPU-minutes."]}}